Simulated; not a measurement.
{"formula": "La6Co2Zn", "space_group": "Immm", "property": "relaxed structure and formation energy", "method": {"name": "r²SCAN", "program": "dft", "known_error": "On magnetic metals in our tests, it missed measured formation enthalpies by 0.08 eV per atom and volumes by 2% on average. Its competing phases and elements may have used any of our builds. Put on one zero, their energies agreed within 0.13 meV per atom in nine of ten, but about one magnetic run in fifty ended in another state."}, "notes": ["DFT took every step of the relaxation. No distortion of lower symmetry was looked for, except any that an order of spins or orbitals brings, so the crystal may be unstable against one.", "The hull is built from a list of measured and predicted phases of these elements, in the same method. Most of those were relaxed by a learned potential and then loosely by DFT, which in a few left the potential's cell as it was.", "In our tests the cohesive energies of 22 transition metals missed by 0.4 eV per atom on average, and a compound carries its elements' errors in proportion.", "The states at the Fermi level are averaged over about 0.1 eV.", "A label such as La1 counts that element's sites, in the structure's order.", "The formation energy is relative to double hcp La, ferromagnetic fcc Co (lower in r²SCAN than its usual form) and hcp Zn.", "Our list of phases has no other structure of this formula, so none was compared.", "r²SCAN puts the magnetic metals Cr, Fe and Co too low in energy beside many of their compounds, so one that has been made can seem unstable, most of all where that element is among its competing phases. In our tests, the formation energies of CoSb, Co₂P, Zr₂Co, HfCo₂, FeGe, FeSi and Cr₃Si lay about 0.1 to 0.2 eV per atom above measured ones, but those of Pt's alloys with Cr or Fe (CrPt₃, FePt, FePt₃ and Fe₃Pt) lay about as far below.", "r²SCAN can give a metal moments that are too large, or that the real one lacks, and can choose the wrong order."], "caution": "Some of these results are doubtful; see the notes after them.", "values": {"formation_energy_eV_per_atom": -0.082, "energy_above_hull_meV_per_atom": 38, "cohesive_energy_eV_per_atom": 3.92, "band_gap_eV": 0.0, "states_at_fermi_level_per_eV_per_atom": 0.86, "unenhanced_sommerfeld_coefficient_mJ_per_K2_per_mol_of_atoms": 2.02, "density_g_per_cm3": 6.65, "volume_Å3_per_atom": 28.19, "magnetic_order": "ferromagnetic", "kind_of_order_is_decided_in_this_method": false, "net_moment_μB_per_formula_unit": 0.42, "dimensions_of_bonding": 3, "is_polar": false, "nearest_neighbours_Å": {"Co–Co": 2.42, "La–Co": 2.5, "Co–Zn": 2.77, "La–Zn": 3.12}, "neighbours": {"La1": "1 Co at 2.50 Å, 2 Zn at 3.12 and 3.39 Å and 9 La at 3.63 to 4.02 Å [1 more Co at 3.49 Å]", "La2": "3 Co (1 at 2.78 and 2 at 3.42 Å), 10 La at 3.47 to 3.92 Å and 1 Zn at 3.53 Å", "La3": "3 Co (1 at 2.90 and 2 at 3.00 Å), 2 Zn at 3.26 and 3.96 Å and 9 La at 3.57 to 3.92 Å", "Co1": "8 La (2 at 2.50, 2 at 2.90 and 4 at 3.42 Å) and 1 Zn at 2.77 Å", "Co2": "1 Co at 2.42 Å and 6 La (2 at 2.78 and 4 at 3.00 Å)", "Zn1": "12 La (4 at 3.39, 4 at 3.53 and 4 at 3.96 Å) [icosahedron]", "Zn2": "2 Co at 2.77 Å (180° apart) and 8 La (4 at 3.12 and 4 at 3.26 Å)"}, "lowest_mixture_of_other_formulas": [{"formula": "La4Co", "space_group": "I4_1/amd", "share_of_atoms": 0.37, "formation_energy_eV_per_atom": -0.05, "structure_is_from": "Alexandria"}, {"formula": "La2Zn", "space_group": "I4/mmm", "share_of_atoms": 0.333, "formation_energy_eV_per_atom": -0.242, "structure_is_by_analogy": true}, {"formula": "LaCo", "space_group": "P6_3/mmc", "share_of_atoms": 0.296, "formation_energy_eV_per_atom": -0.07, "structure_is_from": "our own calculations"}], "energy_above_that_mixture_meV_per_atom": 38}, "structure": {"cell": {"a": 9.633, "b": 10.308, "c": 10.22}, "sites": [["La", "8l", 0, 0.3049, 0.2334], ["La", "8m", 0.1803, 0, 0.1696], ["La", "8n", 0.2835, 0.3268, 0], ["Co", "4g", 0, 0.2316, 0], ["Co", "4i", 0, 0, 0.3815], ["Zn", "2b", 0, 0.5, 0.5], ["Zn", "2d", 0.5, 0, 0.5]], "relaxed_in": "r²SCAN", "before_relaxation": {"source": "a guess, made by putting other elements into a known structure and scaling its cell", "space_group": "Immm", "cell": {"a": 9.798, "b": 9.93, "c": 10.405}, "sites": [["La", "8l", 0, 0.3008, 0.2323], ["La", "8m", 0.1959, 0, 0.1818], ["La", "8n", 0.2827, 0.3168, 0], ["Co", "4g", 0, 0.1289, 0], ["Co", "4i", 0, 0, 0.3879], ["Zn", "2b", 0, 0.5, 0.5], ["Zn", "2d", 0.5, 0, 0.5]]}}, "notes_on_the_results": {"notes": ["The crystal's relaxation moved far from the starting structure.", "Started from a learned potential's guess instead, DFT relaxes the crystal into another form, which isn't clearly lower.", "The magnetic order is undecided, since the lowest states are too close to rank with confidence."]}, "run_times": {"relaxation_and_ground_state": ["The learned potential PET-OMat, first guess at the structure, which DFT may not use (18 atoms): 10 s on 4 vCPUs (AMD EPYC).", "r²SCAN single point, 5 runs (18 atoms): from 28 s (4×4×4 k-mesh, light settings) to 1.7 min (3×3×3 k-mesh, spin-polarised) on 4 vCPUs (Intel Xeon), summing to 4.3 min.", "r²SCAN single point, 17 runs: from 13 s (18 atoms, 4×4×4 k-mesh, spin-polarised, light settings) to 5.4 min (36 atoms, 96 k-points, spin-polarised) on 16 vCPUs, summing to 24 min.", "r²SCAN relaxation, 5 runs (18 atoms, spin-polarised): from 40 s (3×3×3 k-mesh, 13 steps) to 4.1 min (96 k-points, 8 steps) on 16 vCPUs, summing to 12 min.", "r²SCAN single point, 2 runs (spin-polarised, light settings): 3.0 min (36 atoms, 36 k-points) and 3.5 min (18 atoms, 72 k-points) on 16 vCPUs (Intel Xeon).", "r²SCAN single point with band energies (18 atoms, 192 k-points, bands at 107 k-points, spin-polarised): 2.0 min on 16 vCPUs (Intel Xeon).", "Together these used 12 vCPU-hours."]}}